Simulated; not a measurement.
{"formula": "Cd2Zn2TeSe3", "space_group": "C2", "property": "vacancy", "of": {"defect": "Se vacancy", "site": ["Se", "2b", 0, 0.7364, 0.5], "charge": 0}, "method": {"name": "r²SCAN+rVV10 supercell, relaxed in a fixed cell", "program": "dft", "known_error": "In 25 pure metals the vacancy's energy was 0.3 eV from the measured one on average and up to 1.1 eV off, and five vacancies other than O's in compounds with a gap were 0.2 to 1.1 eV too low; no alloy or metallic compound was checked, and of magnetic compounds only two oxides, whose O vacancies were 0.3 and 0.9 eV too high."}, "notes": ["It is in a supercell of 64 atoms that repeats every 12.0 Å.", "In the compound the chemical potential of Se is at most its element's, and wherever it is lower, the vacancy costs less by as much.", "Only the neutral defect was calculated, though in a crystal with a gap a charged one may cost less.", "An element's sites are numbered in the order in which the structure lists them.", "The values leave out spin–orbit coupling.", "The remaining notes are on the crystal's structure and ground state.", "The gap in r²SCAN+rVV10 is typically 20 to 30% too narrow, by our tests.", "With spin–orbit coupling a gap in r²SCAN+rVV10 is usually too narrow, so it needn't be nearer the real one than the gap without."], "values": {"formation_energy_with_its_atom_put_in_its_element_eV": 3.12, "the_same_with_no_atom_moved_eV": 4.18, "element_as": "trigonal Se (space group P3_121)", "change_of_net_moment_muB": 0.0}, "structure": {"cell": {"a": 13.194, "b": 6.001, "c": 6.009, "beta": 116.52}, "sites": [["Cd", "4c", 0.1294, 0, 0.869], ["Zn", "4c", 0.1299, 0.5229, 0.3917], ["Te", "2a", 0, 0.2897, 0], ["Se", "2b", 0, 0.7364, 0.5], ["Se", "4c", 0.2499, 0.2645, 0.7224]], "relaxed_in": "r²SCAN+rVV10", "starting_structure": "a calculated one from the Open Quantum Materials Database"}, "ground_state": {"method": "r²SCAN+rVV10", "program": "dft", "energy_above_hull_meV_per_atom": 25, "magnetic_order": "none"}, "notes_on_the_results": {"notes": ["Of the sites that DFT relaxed, the cheapest is Se1.", "Relaxing moves the nearest atoms: 2 Zn by between 0.37 Å inwards and 0.56 Å outwards; 2 Cd by 0.74 Å inwards on average. The distances that shorten by 0.4 Å or more, to under 3.6 Å, are 1 Cd–Cd from 4.22 to 2.95 Å, 1 Cd–Zn from 4.05 to 2.96 Å and 1 Cd–Zn from 4.19 to 3.19 Å.", "The crystal's gap in r²SCAN+rVV10 is 1.27 eV, and the vacancy leaves no level deep in it, and no free electrons or holes. Its filled levels lie in the valence band or near it, so any electrons that it frees lie that low, which doesn't rule out a deep donor.", "A learned potential (PET-OMat) gave DFT its first guesses. It also pushed the atoms around this vacancy to look for other minima, and the lowest that it reached in that way led DFT to the form that counts. Such a search can miss a still lower one. Also relaxed: Se1 from its first guess, 0.04 eV higher (its largest move is Cd's 0.80 Å and its shortest new contact is Cd–Cd at 2.84 Å); Se2 from its first guess, 0.07 eV higher (its largest move is Cd's 0.79 Å and its shortest new contact is Cd–Cd at 2.78 Å); Se2 from a pushed guess, 0.10 eV higher (its largest move is Cd's 0.79 Å and its shortest new contact is Cd–Cd at 2.87 Å)."]}, "run_times": {"this_property": ["The learned potential PET-OMat, relaxations of a supercell with a vacancy (63 atoms, 2 defect positions): 55 s on 16 vCPUs (AMD EPYC).", "r²SCAN+rVV10 relaxation in a fixed cell, 7 runs (5 k-points): from 74 s (63 atoms, 6 steps) to 2.4 min (63 atoms, 10 steps) on 16 vCPUs (Intel Xeon), summing to 13 min.", "r²SCAN+rVV10 single point, 18 runs (63 atoms): from 34 s (5 k-points, spin-polarised) to 2.9 min (12 k-points) on 16 vCPUs, summing to 26 min.", "r²SCAN+rVV10 single point, 2 runs (8 atoms): 16 s (40 k-points) and 19 s (96 k-points) on 4 vCPUs (Intel Xeon 6975P-C).", "Together these used 11 vCPU-hours.", "Its runs, timed or not, include those on the perfect crystal, but not any shared ones behind its element's energy."]}}